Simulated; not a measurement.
{"formula": "NiPt3Al", "space_group": "Cmcm", "property": "relaxed structure and formation energy", "method": {"name": "r²SCAN", "program": "our DFT code", "known_error": "On magnetic metals in our tests, it missed measured formation enthalpies by 0.08 eV per atom and volumes by 2% on average."}, "notes": ["A learned potential took the relaxation's first steps, and DFT finished it. No distortion of lower symmetry was looked for, except any that an order of spins or orbitals brings, so the crystal may be unstable against one.", "The values with spin–orbit coupling rest on a further run, with no atom moved and the spins started along c. All the others leave it out. In our tests on six compounds, our DFT code and VASP differed by 0.01 eV per atom on average in the coupling's effect on the formation energy.", "The hull is built from a list of measured and predicted phases of these elements, in the same method. Most of those were relaxed by a learned potential and then loosely by DFT, which in a few left the potential's cell as it was.", "In our tests the cohesive energies of 22 transition metals missed by 0.4 eV per atom on average, and a compound carries its elements' errors in proportion.", "The states at the Fermi level are averaged over about 0.1 eV.", "A label such as Pt1 counts that element's sites, in the structure's order.", "The formation energy is relative to ferromagnetic fcc Ni, fcc Pt and fcc Al.", "Our list of phases has no other structure of this formula, so none was compared.", "r²SCAN can give a metal moments that are too large, or that the real one lacks, and can choose the wrong order."], "values": {"formation_energy_eV_per_atom": -0.599, "energy_above_hull_meV_per_atom": 10, "cohesive_energy_eV_per_atom": 5.66, "band_gap_eV": 0.0, "states_at_fermi_level_per_eV_per_atom": 0.56, "unenhanced_sommerfeld_coefficient_mJ_per_K2_per_mol_of_atoms": 1.31, "density_g_per_cm3": 15.98, "volume_Å3_per_atom": 13.95, "magnetic_order": "ferromagnetic", "kind_of_order_is_decided_in_this_method": true, "net_moment_μB_per_formula_unit": 1.2, "formation_energy_with_spin_orbit_eV_per_atom": -0.575, "band_gap_with_spin_orbit_eV": 0.0, "states_at_fermi_level_with_spin_orbit_per_eV_per_atom": 0.58, "dimensions_of_bonding": 3, "is_polar": false, "nearest_neighbours_Å": {"Pt–Al": 2.58, "Ni–Pt": 2.59}, "neighbours": {"Ni": "8 Pt at 2.59 to 2.65 Å and 4 Al at 2.77 Å [cuboctahedron]", "Pt1": "2 Al at 2.58 Å, 2 Ni at 2.59 Å and 8 Pt (4 at 2.77, 2 at 2.88 and 2 at 2.90 Å) [cuboctahedron]", "Pt2": "4 Ni (2 at 2.64 and 2 at 2.65 Å), 4 Al (2 at 2.65 and 2 at 2.66 Å) and 4 Pt at 2.77 Å [cuboctahedron]", "Pt3": "2 Al at 2.61 Å, 2 Ni at 2.62 Å and 8 Pt (4 at 2.77, 2 at 2.84 and 2 at 2.88 Å) [cuboctahedron]", "Al": "8 Pt at 2.58 to 2.66 Å and 4 Ni at 2.77 Å [cuboctahedron]"}, "shortest_distances_of_other_pairs_Å": {"Ni–Ni": 3.91, "Al–Al": 3.91}, "lowest_mixture_of_other_formulas": [{"formula": "NiPt4Al", "space_group": "Cmmm", "share_of_atoms": 0.6, "formation_energy_eV_per_atom": -0.541, "structure_is_by_analogy": true}, {"formula": "Pt2NiAl", "space_group": "P4/mmm", "share_of_atoms": 0.4, "formation_energy_eV_per_atom": -0.711, "structure_is_from": "Alexandria"}], "energy_above_that_mixture_meV_per_atom": 10}, "structure": {"cell": {"a": 3.921, "b": 18.196, "c": 3.91}, "sites": [["Ni", "4c", 0, 0.1522, 0.25], ["Pt", "4c", 0, 0.5589, 0.25], ["Pt", "4c", 0, 0.7498, 0.25], ["Pt", "4c", 0, 0.9433, 0.25], ["Al", "4c", 0, 0.3485, 0.25]], "relaxed_in": "r²SCAN", "before_relaxation": {"source": "a calculated one from the Alexandria database", "space_group": "Cmcm", "cell": {"a": 3.975, "b": 18.15, "c": 3.962}, "sites": [["Ni", "4c", 0, 0.1524, 0.25], ["Pt", "4c", 0, 0.5593, 0.25], ["Pt", "4c", 0, 0.7495, 0.25], ["Pt", "4c", 0, 0.9438, 0.25], ["Al", "4c", 0, 0.3487, 0.25]]}}, "notes_on_the_results": {"notes": ["The relaxed crystal is itself among the listed phases, one from Alexandria."]}, "run_times": {"relaxation_and_ground_state": ["The learned potential PET-OMat, first guess at the structure, which DFT may not use (10 atoms): 12 s on 4 vCPUs (AMD EPYC).", "Our DFT code, r²SCAN single point, 4 runs (10 atoms): from 12 s (360 k-points, light settings) to 70 s (360 k-points, spin-polarised, light settings) on 4 vCPUs (AMD EPYC), summing to 2.4 min.", "Our DFT code, r²SCAN single point, 12 runs (spin-polarised): from 17 s (10 atoms, 384 k-points, light settings) to 11 min (20 atoms, 768 k-points) on 16 vCPUs, summing to 22 min.", "Our DFT code, r²SCAN single point (40 atoms, 384 k-points, spin-polarised): 14 min on 32 vCPUs (Intel Xeon).", "Our DFT code, r²SCAN relaxation, 3 runs (spin-polarised): from 66 s (10 atoms, 256 k-points, 6 steps) to 9.2 min (40 atoms, 80 k-points, 5 steps) on 16 vCPUs (AMD EPYC), summing to 15 min.", "Our DFT code, r²SCAN single point with band energies (10 atoms, 1,536 k-points, bands at 270 k-points, spin-polarised): 56 s on 16 vCPUs (AMD EPYC).", "Our DFT code, r²SCAN single point with density of states (10 atoms, 160 k-points, 1,280-point k-mesh for the density of states, spin-polarised): 21 s on 16 vCPUs (AMD EPYC).", "Our DFT code, r²SCAN+SOC single point with density of states (10 atoms, 160 k-points, 1,280-point k-mesh for the density of states): 3.1 min on 16 vCPUs (AMD EPYC).", "Together these used 19 vCPU-hours."]}}